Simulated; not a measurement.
{"formula": "LaSc2Au4Al", "space_group": "R-3m", "property": "plasma frequency and Fermi velocity", "method": {"name": "r²SCAN", "program": "The DFT code and BoltzTraP2 26.3.1", "known_error": "In our tests on 28 metals, its plasma frequencies missed the measured ones by 13% in the median and were mostly too high, most of all in the magnets Fe and FeSn, at 1.7 and 2.6 times the measured."}, "notes": ["BoltzTraP2 interpolated the bands from 1008 irreducible k-points. The sums over the Fermi surface are at 300 K, without spin–orbit coupling. The plasma frequency is Drude's, unscreened. All electrons are taken to have one mean free path λ, which isn't calculated. Correlations that make electrons heavier are left out."], "structure": {"cell": {"a": 4.639, "c": 27.278}, "sites": [["La", "3a", 0, 0, 0], ["Sc", "6c", 0, 0, 0.2337], ["Au", "6c", 0, 0, 0.1258], ["Au", "6c", 0, 0, 0.4014], ["Al", "3b", 0, 0, 0.5]], "relaxed_in": "r²SCAN", "starting_structure": "a calculated one from the Alexandria database"}, "values": {"plasma_frequency_eV": 2.48, "rms_fermi_velocity_1e5_m_per_s": 3.2, "resistivity_times_mean_free_path_1e-16_ohm_m2": 29.8, "lowest_plasma_frequency_eV": 2.32, "highest_plasma_frequency_eV": 2.55, "resistivity_times_mean_free_path_along_best_axis_1e-16_ohm_m2": 27.7, "resistivity_times_mean_free_path_along_worst_axis_1e-16_ohm_m2": 35.3}, "ground_state": {"method": "r²SCAN", "program": "dft", "energy_above_hull_meV_per_atom": 83, "magnetic_order": "none"}, "notes_on_the_results": {"notes": ["The plasma frequency is 2.55 eV in the ab plane and 2.32 along c, with a root mean square of 2.48. On their own k-mesh, these sums have 0.49 states per eV and atom at the Fermi level.", "The resistivity times λ is 27.7 × 10⁻¹⁶ Ω m² in the ab plane and 35.3 along c, with a harmonic mean of 29.8."]}, "run_times": {"this_property": ["r²SCAN single point with band energies (8 atoms, 338 k-points, bands at 50 k-points): 22 s on 4 vCPUs (Intel Xeon).", "r²SCAN single point with band energies, 6 runs (8 atoms, 338 k-points): from 12 s (bands at 319 k-points) to 32 s (bands at 320 k-points) on 16 vCPUs (Intel Xeon), summing to 2.2 min.", "BoltzTraP2, band interpolation and Boltzmann transport, 4 runs (8 atoms, 4 bands): from 3 s (50 irreducible k-points) to 9 s (1,008 irreducible k-points) on 4 vCPUs (AMD EPYC), summing to 20 s.", "Together these used 38 vCPU-minutes."]}}